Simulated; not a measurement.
{"formula": "Zr2Ta4Al3C3", "space_group": "C2/c", "property": "relaxed structure and formation energy", "method": {"name": "r²SCAN", "program": "dft", "known_error": "On alloys and other crystals with few anions or none in our tests, it missed measured formation enthalpies by 0.05 eV per atom and volumes by 1.5% on average. Its competing phases and elements may have used any of our builds. Put on one zero, their energies agreed within 0.13 meV per atom in nine of ten, but about one magnetic run in fifty ended in another state."}, "notes": ["The values with spin–orbit coupling rest on a further run, with no atom moved. All the others leave it out.", "The hull is built from a list of measured and predicted phases of these elements, in the same method. Most of those were relaxed by a learned potential and then loosely by DFT, which in a few left the potential's cell as it was.", "In our tests the cohesive energies of 22 transition metals missed by 0.4 eV per atom on average, and a compound carries its elements' errors in proportion.", "The states at the Fermi level are averaged over about 0.1 eV.", "A label such as Ta1 counts that element's sites, in the structure's order.", "The formation energy is relative to ω-Zr (lower in r²SCAN than its usual form), bcc Ta, fcc Al and graphite.", "Our list of phases has no other structure of this formula, so none was compared."], "caution": "Some of these results are doubtful; see the notes after them.", "structure": {"cell": {"a": 9.478, "b": 5.463, "c": 14.357, "beta": 103.01}, "sites": [["Zr", "8f", 0.0443, 0.0811, 0.8934], ["Ta", "8f", 0.1112, 0.409, 0.0825], ["Ta", "8f", 0.2255, 0.4201, 0.4175], ["Al", "4e", 0, 0.4521, 0.25], ["Al", "8f", 0.2315, 0.1458, 0.2513], ["C", "4c", 0.25, 0.25, 0], ["C", "8f", 0.0838, 0.2512, 0.5001]], "relaxed_in": "r²SCAN", "before_relaxation": {"source": "a guess, made by putting other elements into a known structure and scaling its cell", "space_group": "C2/c", "cell": {"a": 9.471, "b": 5.467, "c": 14.447, "beta": 102.72}, "sites": [["Zr", "8f", 0.0491, 0.0821, 0.9027], ["Ta", "8f", 0.112, 0.413, 0.0857], ["Ta", "8f", 0.223, 0.4183, 0.4142], ["Al", "4e", 0, 0.5405, 0.25], ["Al", "8f", 0.1883, 0.1041, 0.2509], ["C", "4c", 0.25, 0.25, 0], ["C", "8f", 0.0838, 0.2511, 0.5]]}}, "values": {"formation_energy_eV_per_atom": -0.701, "energy_above_hull_meV_per_atom": 0, "cohesive_energy_eV_per_atom": 7.1, "band_gap_eV": 0.0, "states_at_fermi_level_per_eV_per_atom": 0.35, "unenhanced_sommerfeld_coefficient_mJ_per_K2_per_mol_of_atoms": 0.82, "density_g_per_cm3": 9.38, "volume_Å3_per_atom": 15.09, "magnetic_order": "none", "formation_energy_with_spin_orbit_eV_per_atom": -0.705, "band_gap_with_spin_orbit_eV": 0.0, "states_at_fermi_level_with_spin_orbit_per_eV_per_atom": 0.34, "dimensions_of_bonding": 3, "is_polar": false, "nearest_neighbours_Å": {"Ta–C": 2.14, "Zr–C": 2.35, "Al–Al": 2.76}, "neighbours": {"Zr": "3 C (2 at 2.35 and 1 at 2.38 Å), 8 Ta at 3.11 to 3.21 Å, 6 Al at 3.20 to 3.61 Å and 1 Zr at 3.47 Å", "Ta1 and Ta2": "3 C at 2.14 to 2.19 Å, 3 Al at 2.83 to 2.84 Å, 5 Ta at 2.96 to 3.19 Å and 4 Zr at 3.11 to 3.21 Å", "Al1 and Al2": "4 Al at 2.76 Å, 4 Ta at 2.83 to 2.84 Å and 4 Zr at 3.20 to 3.61 Å", "C1 and C2": "4 Ta at 2.14 to 2.19 Å and 2 Zr at 2.35 to 2.38 Å [CTa₄Zr₂ octahedron, angles 86 to 95°]"}, "lowest_mixture_of_other_formulas": [{"formula": "ZrAl2", "space_group": "P6_3/mmc", "share_of_atoms": 0.35, "formation_energy_eV_per_atom": -0.607, "structure_is_from": "the Materials Project"}, {"formula": "Ta2C", "space_group": "P-3m1", "share_of_atoms": 0.35, "formation_energy_eV_per_atom": -0.698, "structure_is_from": "the Materials Project"}, {"formula": "ZrTaC2", "space_group": "R-3m", "share_of_atoms": 0.2, "formation_energy_eV_per_atom": -0.897, "structure_is_from": "the Materials Project"}, {"formula": "Ta3AlC2", "space_group": "P6_3/mmc", "share_of_atoms": 0.1, "formation_energy_eV_per_atom": -0.653, "structure_is_from": "the Materials Project"}], "energy_above_that_mixture_meV_per_atom": 0}, "notes_on_the_results": {"notes": ["DFT reaches this structure both by itself and after a learned potential has taken the relaxation's first steps. No distortion of lower symmetry was looked for, except any that an order of spins or orbitals brings, so the crystal may be unstable against one.", "The crystal's relaxation moved far from the starting structure.", "Through its 3 C, Zr shares edges with 1 Zr and 2 Ta, and corners with 1 Zr (Zr–C–Zr 180°) and 8 Ta. Through its 3 C, each Ta shares edges with 1 Zr and 2 Ta, and corners with 4 Zr and 5 Ta (Ta–C–Ta 92 to 180°). That count leaves out Al.", "The relaxed crystal is itself among the listed phases, one from OQMD.", "No lower state came from starting with parallel spins."]}, "run_times": {"relaxation_and_ground_state": ["The learned potential PET-MAD, first guess at the structure, which DFT may not use (24 atoms): 13 s on 4 vCPUs (Intel Xeon).", "r²SCAN single point, 6 runs (24 atoms): from 9 s (98 k-points, light settings) to 30 s (243 k-points) on 16 vCPUs, summing to 1.8 min.", "r²SCAN relaxation, 2 runs (24 atoms): 19 s (50 k-points, 7 steps) and 26 s (120 k-points, 6 steps) on 16 vCPUs (Intel Xeon).", "r²SCAN single point with band energies (24 atoms, 147 k-points, bands at 164 k-points): 29 s on 16 vCPUs (Intel Xeon).", "r²SCAN single point with density of states (24 atoms, 54 k-points, 432-point k-mesh for the density of states): 17 s on 16 vCPUs (Intel Xeon).", "r²SCAN+SOC single point with density of states (24 atoms, 54 k-points, 432-point k-mesh for the density of states): 70 s on 16 vCPUs (Intel Xeon).", "Together these used 72 vCPU-minutes."]}}